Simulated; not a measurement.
{"material": "amorphous Si₅₀B₂₅K₂₅ oxide", "nominal_atomic_percent": {"B": 10.0, "K": 10.0, "O": 60.0, "Si": 20.0}, "how_its_cells_were_made": "The learned potential PET-MAD-S 1.6 cooled 6 melts of about 100 atoms (starting temperature 3900 to 4500 K) at 110 to 120 K/ps, with its pressure corrected to DFT's, to 45% of their starting temperature, and then to 300 K in a few ps. VASP, in r²SCAN+rVV10 without spin, then relaxed each glass's atoms and volume at 0 K. Springs kept the hot anions from pairing. So fast a quench leaves more disorder than a real glass has, and the composition may really crystallise or unmix.", "cell": "Number 4 of 6. One cell's values scatter about the glass's.", "atoms_in_the_cell": {"B": 10, "K": 10, "O": 60, "Si": 20}, "structure": {"method": "A learned potential's quench, last relaxed in r²SCAN+rVV10 by our DFT code.", "cubic_cell_side_angstrom": 11.642, "positions_angstrom": {"B": [[0.31, 9.65, 2.36], [7.22, 10.44, 6.03], [0.58, 2.81, 7.31], [3.64, 5.97, 6.49], [8.13, 0.1, 10.7], [7.54, 1.31, 0.33], [6.8, 5.73, 1.13], [4.79, 9.07, 1.12], [4.62, 4.61, 0.83], [1.89, 7.89, 3.45]], "K": [[7.36, 1.08, 7.91], [4.04, 2.35, 6.12], [4.85, 9.88, 4.44], [2.57, 4.31, 3.54], [6.55, 5.52, 5.24], [9.11, 4.11, 10.56], [10.93, 10.55, 10.66], [7.53, 8.42, 10.0], [10.45, 7.12, 1.2], [1.32, 4.45, 10.95]], "O": [[8.43, 11.24, 6.01], [3.41, 5.26, 0.92], [1.33, 0.27, 9.69], [10.18, 1.04, 4.5], [0.38, 8.22, 9.77], [8.18, 8.03, 3.03], [8.45, 10.91, 9.78], [4.24, 7.77, 0.81], [11.48, 6.35, 5.99], [2.19, 10.64, 5.23], [7.33, 7.07, 0.63], [11.17, 2.29, 6.52], [7.9, 4.79, 1.19], [1.8, 7.09, 0.03], [9.82, 3.1, 1.9], [2.86, 9.03, 7.14], [9.2, 10.36, 3.71], [5.52, 2.31, 3.45], [4.51, 6.91, 7.17], [9.8, 5.18, 3.05], [0.73, 8.48, 3.09], [0.53, 4.57, 1.76], [2.64, 9.41, 10.6], [11.45, 3.36, 4.05], [7.34, 9.25, 5.23], [4.71, 8.97, 8.97], [2.51, 0.32, 0.5], [6.12, 10.8, 6.59], [9.71, 8.13, 5.15], [5.91, 8.94, 2.07], [6.33, 6.19, 2.51], [2.5, 6.95, 2.66], [4.02, 11.44, 9.96], [2.98, 0.36, 3.14], [2.81, 7.26, 9.21], [1.78, 1.84, 7.41], [4.06, 5.0, 5.73], [1.06, 4.06, 6.82], [4.53, 3.3, 1.26], [2.3, 6.3, 6.77], [3.77, 9.93, 1.78], [5.22, 9.66, 11.48], [2.5, 8.14, 4.66], [5.73, 5.19, 0.34], [7.66, 0.95, 3.9], [7.87, 11.63, 0.47], [0.23, 2.8, 8.85], [0.29, 5.92, 8.53], [7.74, 3.61, 3.65], [7.88, 1.57, 10.63], [1.14, 1.3, 4.64], [0.38, 8.95, 6.15], [2.7, 2.14, 10.05], [4.89, 0.69, 1.42], [6.66, 2.63, 5.85], [0.62, 10.86, 3.03], [9.89, 6.62, 10.15], [10.28, 7.85, 7.78], [6.96, 2.18, 1.19], [11.34, 9.56, 1.23]], "Si": [[10.85, 7.83, 6.24], [10.94, 7.12, 9.11], [0.87, 5.61, 7.03], [3.01, 6.83, 1.12], [4.21, 9.83, 10.26], [2.72, 0.55, 10.56], [1.88, 8.0, 10.32], [8.63, 8.95, 4.28], [6.93, 2.35, 4.34], [3.72, 8.01, 8.07], [1.94, 9.16, 5.82], [5.48, 2.12, 1.85], [11.0, 4.06, 2.65], [11.36, 2.02, 4.95], [6.9, 7.67, 2.09], [3.53, 11.51, 1.69], [8.66, 4.16, 2.44], [1.66, 11.57, 4.0], [8.89, 0.1, 4.52], [1.46, 1.76, 8.97]]}}, "density": {"method": "The volume that VASP's r²SCAN+rVV10 gave after the learned potential's quench.", "known_error": "It was 4% from the measured density (root mean square) in 45 oxide glasses and dense films.", "g_per_cm3": 2.13}, "thermal_conductivity": {"method": "Calculated by the harmonic theory of Allen and Feldman, in r²SCAN+rVV10 without spin, by our plane-wave PAW DFT code. That relaxed the cell's atoms again at its volume, to 0.003 eV/Å, and found its force constants by perturbation theory, at 500 eV and Γ. They were interpolated to 4×4×4 wavevectors, with the long-ranged forces of the Born charges. A mode's diffusivity sums its couplings to the others by the heat flux, and we gave that sum's delta function a Gaussian's standard deviation of 1.5 meV, which is four spacings of the lower half of the modes. The modes have Bose–Einstein statistics, and the structure is frozen at every temperature. Anharmonicity, the long free paths of sound waves, any electrons' heat and a film's interfaces are left out.", "known_error": "It usually reads low, and it failed its check on films. For about 55 bulk oxide glasses at room temperature, it gave a median 0.8 of the measured value, and 0.65 to 1.1 for eight in ten. About a quarter of those were measured as diffusivities, which we multiplied by our own heat capacities. For 19 oxide and nitride films the median was 0.8 too, but that range was 0.5 to 1.6, and it predicted the changes between one laboratory's films no better than assuming none. In–Zn and In–Ga–Zn oxides read 0.45 to 0.75, and no oxide of Hf or Zr could be checked. Other temperatures are nearly unchecked, and the cold values can be much lower still, as Si₃N₄'s was at 100 K.", "at_300_k_w_per_m_k": 0.608, "along_x_y_and_z_at_300_k_w_per_m_k": [0.501, 0.699, 0.626], "by_temperature_w_per_m_k": {"100 K": 0.342, "150 K": 0.447, "200 K": 0.518, "250 K": 0.569, "300 K": 0.608, "400 K": 0.663, "500 K": 0.697, "600 K": 0.72}}, "dielectric_response": {"method": "Perturbation theory in r²SCAN+rVV10 by our DFT code, on a shifted 2×2×2 mesh, with the ions' part from the harmonic modes at Γ. One soft mode can dominate that part in a cell.", "known_error": "These weren't themselves checked against measurements. In 356 oxide cells both constants were a median 2% above those of a method in VASP, whose static constant erred by about 25% against measured oxides. That one was 1.6 to 1.8 times too high for five of nine films with much La or Zr, and only 0.4 to 0.6 of the four highest measured constants, those of Nb₂O₅, SrTa₂O₆, LaLuO₃ and a bismuth borate.", "electronic_dielectric_constant": 2.11, "static_dielectric_constant": 5.31, "mean_born_charges_e": {"B": 2.05, "K": 1.17, "O": -1.54, "Si": 3.01}}, "run_times": ["r²SCAN+rVV10 relaxation, perturbation theory with a field and Allen–Feldman sums in our DFT code (100 atoms): 541 s on 16 vCPUs (AMD EPYC)."]}